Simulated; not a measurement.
{"formula": "CaAu2F12", "space_group": "P-4m2", "property": "Seebeck coefficient against doping and temperature", "of": {"carriers": "holes"}, "method": {"name": "Boltzmann equation at a constant relaxation time, on HSE06's bands with spin–orbit coupling, as our own script fitted them to its levels and r²SCAN's", "program": "The DFT code and BoltzTraP2 26.3.1"}, "notes": ["BoltzTraP2 interpolated the bands from 42 k-points that symmetry leaves distinct, and misses further points near the edges by about 1 meV.", "Each mass is that of one parabolic band with as many holes and the same conductivity or Seebeck coefficient.", "The values without an axis are for grains of all orientations side by side.", "While one sign of carrier conducts, the coefficient depends on how the relaxation time changes with energy, and not on its length. The second set of values has scattering in proportion to the density of states, which in doped crystals missed measurements by more, nearly always falling short, and sometimes had the wrong sign.", "Doping only moves the Fermi level in the static crystal's bands, which is crude at 10²¹ per cm³. Phonon drag and polarons are left out, and whether the crystal can be so doped or so heated isn't calculated.", "The remaining notes are on the crystal's structure and ground state.", "A real form can lie above another if it is made at high pressure or temperature. DFT can also misrank two forms, as r²SCAN puts rutile above anatase, and hcp Co above bcc.", "In our tests on compounds of Rh, Ir, Pd, Pt or Au with oxygen or a halogen, the gap in r²SCAN+rVV10 was typically 30 to 50% narrower than HSE06's, which may itself be too wide."], "caution": "Some of these results are doubtful; see the notes after them.", "structure": {"cell": {"a": 6.015, "c": 6.465}, "sites": [["Ca", "1a", 0, 0, 0], ["Au", "2g", 0, 0.5, 0.2391], ["F", "2g", 0, 0.5, 0.5316], ["F", "2g", 0, 0.5, 0.9435], ["F", "8l", 0.2066, 0.2579, 0.2282]], "relaxed_in": "r²SCAN+rVV10", "starting_structure": "a calculated one from the Materials Project"}, "values": {"net_doping_per_cm3": [1e+18, 1e+19, 1e+20, 1e+21], "seebeck_coefficient_microvolt_per_K": {"300 K": [703, 505, 310, 140], "600 K": [784, 586, 388, 194], "900 K": [813, 614, 416, 217]}, "seebeck_coefficient_with_scattering_by_density_of_states_microvolt_per_K": {"300 K": [624, 426, 233, 75], "600 K": [725, 527, 330, 144], "900 K": [775, 576, 378, 185]}, "seebeck_coefficient_by_axis_microvolt_per_K": {"a": {"300 K": [700, 502, 308, 142], "600 K": [791, 592, 395, 202], "900 K": [822, 623, 425, 226]}, "c": {"300 K": [706, 508, 313, 137], "600 K": [776, 578, 379, 182], "900 K": [801, 603, 404, 204]}}, "conductivity_over_relaxation_time_1e18_per_ohm_m_s": {"300 K": [0.0055, 0.055, 0.54, 4.9], "600 K": [0.0041, 0.041, 0.4, 3.7], "900 K": [0.003, 0.03, 0.3, 2.8]}, "conductivity_over_relaxation_time_by_axis_1e18_per_ohm_m_s": {"a": {"300 K": [0.0045, 0.045, 0.44, 3.9], "600 K": [0.0034, 0.034, 0.33, 3.1], "900 K": [0.0026, 0.026, 0.26, 2.5]}, "c": {"300 K": [0.0075, 0.075, 0.74, 6.8], "600 K": [0.0054, 0.054, 0.53, 4.8], "900 K": [0.0039, 0.039, 0.38, 3.5]}}, "fermi_level_below_the_valence_band_top_eV": {"300 K": [-0.14, -0.09, -0.02, 0.06], "600 K": [-0.36, -0.24, -0.12, 0.01], "900 K": [-0.59, -0.41, -0.23, -0.04]}, "conductivity_mass_in_electron_masses": {"300 K": [5.1, 5.1, 5.2, 5.8], "600 K": [6.9, 7.0, 7.0, 7.6], "900 K": [9.3, 9.3, 9.4, 10]}, "seebeck_mass_in_electron_masses": {"300 K": [5.1, 5.1, 5.1, 5.5], "600 K": [4.8, 4.8, 4.7, 4.5], "900 K": [4.0, 4.0, 3.9, 3.7]}, "highest_power_factor_over_relaxation_time_1e10_W_per_m_K2_s": {"300 K": 9.5, "600 K": 14, "900 K": 13}, "doping_at_that_power_factor_per_cm3": {"300 K": 9e+20, "600 K": 1e+21, "900 K": 1e+21}, "seebeck_coefficient_at_that_power_factor_microvolt_per_K": {"300 K": 144, "600 K": 194, "900 K": 217}, "gap_of_these_bands_eV": 3.7}, "ground_state": {"method": "r²SCAN+rVV10", "program": "dft", "energy_above_hull_meV_per_atom": 34, "magnetic_order": "none"}, "notes_on_the_results": {"notes": ["The holes are so heavy that they may hop rather than move in bands, which the calculation assumes.", "The bands are r²SCAN's, corrected by a fit to HSE06's own levels at 36 k-points. Near the edges the fit misses a point that is left out of it by about 1 meV, on average.", "The bands have a gap of 3.70 eV, against a gap of 2.09 eV in r²SCAN with spin–orbit coupling.", "Within 0.3 eV of their top, the valence bands have maxima at Γ (one valley) and at M (one valley, 0.11 eV lower). Valleys with a barrier of under 15 meV between them count as one.", "The highest power factor is sought among the dopings of 10¹⁷ to 10²¹ per cm³ that give the coefficient the carriers' own sign, and leave the Fermi level within 0.5 eV of the gap. At 600 and 900 K it is still rising at one of those limits.", "The remaining notes are on the crystal's structure and ground state.", "The crystal lies 34 meV per atom above another structure of this formula, one built by analogy in space group C2."], "on_the_method": {"known_error": "In our only tests with gaps over 1 eV in r²SCAN, on three oxides and TiCoSb, whose gaps reach 2.2 eV, it fell short of all 14 measured coefficients, typically by a third."}}, "run_times": {"this_property": ["r²SCAN single point, 2 runs (15 atoms): 10 s (36 k-points) and 17 s (144 k-points) on 4 vCPUs (AMD EPYC).", "r²SCAN single point with band energies, 2 runs (15 atoms, 36 k-points): 17 s (bands at 27 k-points) and 22 s (bands at 54 k-points) on 4 vCPUs (AMD EPYC).", "r²SCAN+SOC single point with band energies, 3 runs (15 atoms, 36 k-points): from 13 s (bands at 6 k-points) to 32 s (bands at 52 k-points) on 16 vCPUs (AMD EPYC), summing to 66 s.", "Gaussian-process model of a hybrid's correction to the bands, 3 runs: 1 to 2 s each on 4 vCPUs, summing to 4 s.", "HSE06+SOC single point with band energies, 3 runs (15 atoms, 3×3×3 k-mesh, light settings): from 3.1 min (bands at 9 k-points) to 6.0 min (bands at 12 k-points) on 16 vCPUs (AMD EPYC), summing to 12 min.", "BoltzTraP2, band interpolation and Boltzmann transport (15 atoms, 20 bands, 42 irreducible k-points): 5 s on 4 vCPUs (Intel Xeon).", "BoltzTraP2, band interpolation and search for valleys (15 atoms, 20 bands, 42 irreducible k-points): 2 s on 4 vCPUs (Intel Xeon).", "Together these used 3.6 vCPU-hours."]}}